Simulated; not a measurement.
{"stack": "nitrided SiO₂ on strained Si₀.₇₅Ge₀.₂₅(110)", "model": "The clean cell has 235 atoms and is 10.9 × 11.5 Å in the plane. It repeats 19 Å of Si₀.₇₅Ge₀.₂₅ and 13 Å of amorphous SiO₂, with no vacuum. In the plane the Si₀.₇₅Ge₀.₂₅ has r²SCAN's lattice constant of Si (a = 5.444 Å). The alloy has its share of Ge in each plane, at random, but its atoms that bond to the film's anions are all Si, and so are those that bear H. Its band edges are those of a 16-atom cell, which in r²SCAN lay within 0.06 eV (about 10% of the gap) of the mean of six random 64-atom ones. The film is one small, fully bonded network of about 2.3 g/cm³, which stands in for the glass. It has five N atoms near interface 1 and three near interface 2, but its band edges and permittivity are taken as the pure oxide's. The channel's atoms with one, two and three bonds to O or N number 11, 0 and 0 at interface 1, and 10, 0 and 1 at interface 2. The cell has the bonds of a model of nitrided SiO₂ on Si(110). That is one of 48 networks that were annealed by switching bonds under a model of springs, with four H atoms on chosen sorts of site. The learned potential PET-MAD relaxed the lowest, and r²SCAN chose among eight for a low energy, a clean gap, a small field in the channel and a usual density. The cell was aged until 47 anneals and pushes with PET-MAD proposed nothing that r²SCAN put 0.01 eV lower. r²SCAN then relaxed its atoms and its period. A real interface has many local structures, and this is only one.", "method": "Plane-wave PAW DFT, with waves that fade out about a cutoff of 510 eV and end at 561, the one k-point (¼, ¼, ¼) and 0.01 eV of Gaussian smearing. The meta-GGA r²SCAN and the screened hybrid HSE06 each relaxed all the atoms, at a fixed lattice. A layer's band edges are calculated apart, in the same functional on a k-mesh, and lined up by the potential at its inner atoms. They are the bulk material's, and lack a thin layer's confinement, though a monolayer's are those of the lone sheet. A crystal's have r²SCAN's shift from spin–orbit coupling, which nothing else has, and a glass's lie in the tails of its bands. The edges of Si₀.₇₅Ge₀.₂₅ are its own crystal's, with the stack's lattice, over the whole zone and with r²SCAN's shift from spin–orbit coupling. The edges of amorphous SiO₂ are the mean highest filled and lowest empty levels of 6 bulk cells of about 110 atoms, less any on an atom that lacks a bond. They lie in its bands' tails, lack spin–orbit coupling, and in HSE06 scatter by 0.03 and 0.02 eV. Learned potentials quenched those cells, which were picked from more for a low energy and a wide gap, and DFT relaxed them.", "known_errors": "Against 36 measured valence offsets at insulators, HSE06 was 0.73 eV off on average (36% of their size), mostly too low. That missed our marks, but beat predicting no change between like cases. Against 21 measured barriers for electrons, counted from either edge of the channel, HSE06 was 0.62 eV off on average (19% of their size). That missed our marks, but beat predicting no change between like cases. Laboratories differ by over 1 eV on several of these pairs, and many samples have an interlayer that these stacks lack. So small an interface with a glass has a dipole of its own: over the unstrained models of SiO₂ on Si(001), HSE06's barrier for holes runs from 3.4 to 4.1 eV, a range of 18%. G₀W₀'s edges aren't shown to be better than the hybrids'. It has no vertex terms or vibrations, its gap of Si is 1.41 eV, or 26% over the 1.12 measured at room temperature, and a start from r²SCAN made seven crystals' gaps 6 to 15% narrower.", "band_offsets": [{"at": "interface 1, strained Si₀.₇₅Ge₀.₂₅(110) under nitrided SiO₂", "from": "Si₀.₇₅Ge₀.₂₅", "into": "amorphous SiO₂", "barrier for holes, eV": {"HSE06": 3.77, "HISS": 4.26, "TASK": 3.55, "r²SCAN": 3.18}, "barrier for electrons, eV": {"HSE06": 2.8, "HISS": 3.13, "TASK": 4.13, "r²SCAN": 2.64}}, {"at": "interface 2, strained Si₀.₇₅Ge₀.₂₅(110) under nitrided SiO₂", "from": "Si₀.₇₅Ge₀.₂₅", "into": "amorphous SiO₂", "barrier for holes, eV": {"HSE06": 3.9, "HISS": 4.42, "TASK": 3.68, "r²SCAN": 3.3}, "barrier for electrons, eV": {"HSE06": 2.68, "HISS": 2.96, "TASK": 4.0, "r²SCAN": 2.51}}], "layers": [{"material": "Si₀.₇₅Ge₀.₂₅", "heights_angstrom": [0.0, 19.1], "bulk_gap_eV": {"HSE06": 0.9, "HISS": 1.16, "TASK": 0.82, "r²SCAN": 0.55}, "the edges' shifts by G₀W₀ from HSE06, in the bulk crystal, eV": {"valence": -0.55, "conduction": -0.29}, "HSE06's slope of an electron's energy along z, eV/nm, by a fit that is drawn towards zero where the sites scatter": 0.01}, {"material": "amorphous SiO₂", "heights_angstrom": [19.1, 31.7], "bulk_gap_eV": {"HSE06": 7.47, "HISS": 8.54, "TASK": 8.5, "r²SCAN": 6.36}, "HSE06's slope of an electron's energy along z, eV/nm, by a fit that is drawn towards zero where the sites scatter": -0.12}], "this_cell's_own_gap_at_its_k_point_eV": {"HSE06": 1.79, "HISS": 2.07, "TASK": 1.72, "r²SCAN": 1.41}, "structure_in_HSE06": {"lattice_angstrom": [[10.889, 0.0, 0.0], [0.0, 11.549, 0.0], [-0.714, -0.422, 31.698]], "symbols": ["Si", "Si", "Si", "Si", "Si", "Si", "Si", "Si", "Si", "Si", "Si", "Si", "Si", "Si", "Si", "Si", "Ge", "Si", "Si", "Ge", "Si", "Si", "Si", "Ge", "Si", "Si", "Si", "Si", "Ge", "Si", "Si", "Si", "Si", "Si", "Ge", "Ge", "Ge", "Ge", "Si", "Si", "Ge", "Si", "Si", "Si", "Si", "Si", "Si", "Si", "Si", "Si", "Si", "Ge", "Si", "Si", "Ge", "Si", "Si", "Ge", "Si", "Si", "Si", "Si", "Ge", "Si", "Si", "Si", "Si", "Si", "Ge", "Si", "Si", "Ge", "Si", "Si", "Si", "Si", "Si", "Ge", "Si", "Si", "Ge", "Si", "Si", "Ge", "Si", "Si", "Ge", "Si", "Ge", "Si", "Ge", "Si", "Si", "Si", "Si", "Si", "Si", "Si", "Si", "Si", "Ge", "Si", "Si", "Si", "Ge", "Ge", "Si", "Si", "Si", "Si", "Si", "Si", "Si", "Si", "Si", "Si", "Si", "Si", "Si", "Si", "H", "H", "N", "N", "N", "N", "N", "N", "N", "N", "H", "Si", "H", "Si", "Si", "Si", "Si", "Si", "Si", "Si", "Si", "Si", "Si", "Si", "Si", "Si", "Si", "Si", "Si", "Si", "Si", "Si", "Si", "Si", "Si", "Si", "Si", "Si", "Si", "Si", "Si", "Si", "Si", "Si", "Si", "Si", "Si", "O", "O", "O", "O", "O", "O", "O", "O", "O", "O", "O", "O", "O", "O", "O", "O", "O", "O", "O", "O", "O", "O", "O", "O", "O", "O", "O", "O", "O", "O", "O", "O", "O", "O", "O", "O", "O", "O", "O", "O", "O", "O", "O", "O", "O", "O", "O", "O", "O", "O", "O", "O", "O", "O", "O", "O", "O", "O", "O", "O", "O", "O", "O", "O", "O", "O", "O", "O"], "positions_angstrom": [[1.07, 3.86, 1.11], [6.51, 3.7, 1.16], [2.35, 1.89, 1.08], [1.25, 11.35, 1.01], [7.75, 1.77, 0.87], [6.55, 11.33, 0.94], [2.52, 5.64, 0.69], [2.82, 9.54, 0.89], [1.35, 7.78, 0.52], [7.96, 5.51, 0.93], [7.97, 9.45, 1.04], [6.7, 7.49, 0.91], [10.72, 11.42, 2.9], [3.79, 1.75, 2.94], [5.23, 11.43, 2.88], [9.31, 1.78, 2.72], [10.8, 7.61, 2.62], [3.78, 5.72, 2.75], [3.96, 9.5, 2.9], [5.31, 7.53, 2.87], [9.32, 5.7, 2.83], [9.35, 9.51, 2.91], [10.59, 3.75, 2.95], [5.1, 3.75, 3.01], [1.09, 11.41, 4.86], [6.59, 11.46, 4.79], [1.13, 7.57, 4.73], [6.61, 7.55, 4.86], [2.47, 1.78, 4.89], [2.5, 5.68, 4.73], [1.15, 3.76, 4.8], [7.95, 1.81, 4.68], [7.99, 5.68, 4.79], [6.63, 3.75, 4.84], [2.52, 9.5, 4.81], [7.97, 9.5, 4.85], [10.7, 3.76, 6.77], [3.91, 1.81, 6.84], [3.89, 5.66, 6.66], [5.29, 3.76, 6.76], [9.28, 1.79, 6.69], [9.33, 5.7, 6.72], [10.66, 11.39, 6.77], [5.28, 11.41, 6.76], [3.9, 9.51, 6.77], [9.32, 9.49, 6.82], [10.68, 7.6, 6.7], [5.24, 7.58, 6.76], [1.16, 3.71, 8.73], [6.6, 3.72, 8.69], [2.52, 1.83, 8.77], [1.15, 11.43, 8.72], [7.95, 1.8, 8.68], [6.61, 11.42, 8.7], [2.52, 5.66, 8.64], [2.54, 9.49, 8.69], [1.14, 7.61, 8.64], [7.96, 5.67, 8.67], [7.96, 9.5, 8.74], [6.57, 7.61, 8.71], [-0.22, -0.12, 10.67], [3.84, 1.81, 10.71], [5.23, -0.13, 10.67], [9.31, 1.79, 10.61], [-0.17, 7.64, 10.62], [3.88, 5.7, 10.6], [3.85, 9.47, 10.65], [5.24, 7.6, 10.64], [9.37, 5.67, 10.66], [9.32, 9.51, 10.66], [-0.18, 3.68, 10.65], [5.23, 3.74, 10.64], [1.17, -0.13, 12.57], [6.59, -0.09, 12.66], [1.12, 7.64, 12.59], [6.55, 7.6, 12.58], [2.53, 1.78, 12.66], [2.49, 5.68, 12.53], [1.15, 3.69, 12.57], [7.95, 1.8, 12.53], [7.94, 5.67, 12.63], [6.6, 3.69, 12.59], [2.53, 9.52, 12.59], [7.97, 9.51, 12.64], [-0.23, 3.75, 14.46], [3.87, 1.76, 14.62], [3.93, 5.66, 14.49], [5.23, 3.67, 14.48], [9.29, 1.8, 14.5], [9.34, 5.67, 14.57], [-0.17, -0.15, 14.54], [5.29, -0.12, 14.64], [3.9, 9.56, 14.52], [9.31, 9.49, 14.62], [-0.22, 7.6, 14.53], [5.26, 7.65, 14.53], [1.11, 3.73, 16.35], [6.53, 3.69, 16.4], [2.43, 1.82, 16.51], [1.11, -0.13, 16.55], [7.93, 1.79, 16.52], [6.58, -0.2, 16.67], [2.5, 5.6, 16.37], [2.59, 9.6, 16.45], [1.28, 7.62, 16.4], [7.91, 5.65, 16.5], [8.07, 9.52, 16.63], [6.66, 7.67, 16.41], [-0.25, -0.06, 18.53], [3.74, 1.79, 18.44], [5.07, -0.1, 18.55], [9.35, 1.88, 18.43], [-0.01, 7.52, 18.37], [3.92, 5.65, 18.18], [3.8, 9.39, 18.45], [5.22, 7.57, 18.2], [9.44, 5.71, 18.31], [9.48, 9.4, 18.59], [-0.16, 3.78, 18.29], [5.21, 3.72, 18.3], [8.49, 1.94, 19.65], [5.81, 7.54, -0.28], [5.19, 5.56, 21.52], [3.16, 1.42, 20.1], [-0.22, 4.9, 21.81], [0.65, 7.11, 19.98], [2.83, 7.18, 21.89], [-0.09, 8.04, 30.72], [2.65, 4.66, 30.94], [2.61, 1.74, 31.4], [2.7, 0.99, 30.73], [8.16, 6.16, 25.17], [7.88, 5.03, 26.06], [5.64, 9.19, 27.66], [4.61, 1.3, 21.04], [2.32, 5.22, 29.35], [-0.33, 10.62, 25.12], [3.82, 4.71, 26.84], [-0.18, 3.92, 28.07], [7.97, 1.95, -1.5], [10.29, 6.35, 20.95], [5.92, 7.14, 21.24], [1.86, 8.08, 20.74], [3.82, 8.14, 22.97], [8.22, 10.66, 28.58], [4.01, 10.01, 30.27], [0.7, 7.89, 29.18], [-0.42, 0.79, 27.46], [1.92, 10.73, 28.36], [3.45, 5.7, 21.23], [7.81, 2.44, 22.99], [5.52, 0.77, 23.9], [1.05, 3.93, 21.13], [1.66, 1.06, 20.84], [8.05, 11.04, 23.33], [4.85, 2.33, 28.32], [6.0, 4.04, 21.1], [9.14, 3.84, 30.46], [5.33, 7.0, 25.49], [3.43, 3.11, 30.85], [10.01, 4.52, 23.37], [9.69, 9.35, 30.78], [1.72, 10.23, 22.72], [8.54, 8.48, 21.48], [-0.37, 7.72, 26.37], [4.15, -0.05, 26.52], [0.92, 5.18, 25.65], [5.62, 0.41, 20.07], [0.69, 10.42, 23.91], [-0.56, 10.67, 31.48], [1.27, 4.16, 28.71], [4.25, 7.59, 24.44], [4.82, 9.22, 29.08], [9.07, 10.87, 24.56], [8.99, 0.14, 27.61], [2.51, 4.44, 21.65], [1.12, 9.25, 21.59], [9.36, 9.74, 29.26], [0.79, 6.81, 25.62], [3.64, 2.73, 29.3], [4.95, 2.85, 21.31], [2.74, 8.91, 19.64], [9.07, 5.94, 19.92], [9.62, 4.53, 29.09], [7.42, 7.34, 21.72], [9.18, 3.12, 23.56], [3.13, 9.08, 31.27], [8.6, 2.4, 30.01], [5.96, 7.46, 19.66], [5.01, 10.15, 26.54], [-0.43, 2.37, 27.71], [4.68, 0.67, 22.52], [8.24, 0.92, 22.53], [4.99, 10.88, 31.21], [4.71, 0.86, 27.71], [0.72, 0.24, 19.82], [-0.21, 9.3, 26.05], [9.05, 7.29, 25.9], [-0.51, 3.51, 31.41], [7.45, 0.0, 29.69], [0.06, 0.4, 25.97], [3.56, 5.35, 28.31], [-0.23, 4.74, 26.69], [8.29, 9.78, 22.38], [2.0, 0.13, 22.1], [1.51, 9.19, 28.62], [4.66, 3.34, 27.07], [8.3, 8.94, 31.47], [6.55, 11.06, 23.94], [-0.27, 7.47, 27.96], [7.33, 3.57, 21.91], [8.62, 9.06, 19.97], [2.63, 11.05, 26.92], [6.2, 2.29, 29.21], [0.47, 4.48, 24.27], [0.9, 2.36, 21.48], [6.48, 2.12, 23.94], [5.14, 8.31, 22.07], [7.16, 9.67, 27.89], [3.2, 5.86, 19.64], [0.64, 0.14, 28.5], [0.94, 3.99, 19.51], [1.75, 6.71, 29.48], [4.87, 3.35, 31.51], [3.1, 9.56, 23.24], [4.43, 0.68, 25.1], [2.39, 4.63, 26.06], [4.8, 5.55, 25.91], [8.99, 5.67, 23.86], [9.83, 7.59, 21.91], [6.33, 4.01, 19.51], [2.98, 11.05, 29.55], [8.09, 4.81, 31.22], [5.55, 7.76, 26.92], [6.75, 6.85, 24.74]]}, "run_times": ["r²SCAN relaxation (235 atoms): 61 s on 16 vCPUs (AMD EPYC).", "r²SCAN single point with a search for lower states in the DFT code (235 atoms): 123 s on 16 vCPUs (AMD EPYC).", "HSE06 relaxation (235 atoms): 268 s on 16 vCPUs (AMD EPYC).", "HSE06 single point with a search for lower states in the DFT code (235 atoms): 37 s on one H200.", "HISS single point with a search for lower states in the DFT code (235 atoms): 57 s on one H200.", "TASK single point with a search for lower states in the DFT code (235 atoms): 108 s on 16 vCPUs (AMD EPYC)."]}